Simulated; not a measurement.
{"formula": "BaPtSn3", "space_group": "I4mm", "property": "shifts of the vibrations at Γ with pressure", "method": {"name": "harmonic modes at Γ, from force constants by perturbation theory in r²SCAN, in cells with 2% less and more volume, with the shape and atoms relaxed", "program": "The DFT code, with our own scripts for the modes and their slopes", "known_error": "In our only test on a metal, Sb, the slope was nearly twice the measured one, while in 14 insulators without moments, half of 62 measured slopes, all under 10 cm⁻¹ per GPa, were met within 0.4."}, "notes": ["A Grüneisen parameter is −d ln ν/d ln V, and a slope is that times the frequency over the bulk modulus, both at zero pressure and 0 K.", "In our tests, two codes' Grüneisen parameters differed by up to 0.15 for lines above 170 cm⁻¹, and mostly by up to 0.4 for those from 90 to 150, and none under 90 was compared. For a line near 90 cm⁻¹ that pressure softens fast, they were −5.9 and −4.4.", "In our tests on 20 non-magnetic metals in r²SCAN, 1.5 times the k-points along each axis changed the highest line's Grüneisen parameter by 3% or less in 18, and by 10 and 14% in the other two.", "The k-points can move a metal's low modes far: in our tests a denser mesh raised one by half in one metal, and made a large imaginary one real in another.", "The values leave out spin–orbit coupling."], "caution": "Some of these results are doubtful; see the notes after them.", "values": {"highest_mode_slope_cm-1_per_GPa": 5.4, "highest_mode_gruneisen_parameter": 2.2, "least_gruneisen_parameter_of_modes_from_50_cm-1": 0.9, "modes": [{"frequency_cm-1": 63, "symmetry": "E", "allowed_in": "Raman and infrared", "gruneisen_parameter": 0.9, "slope_cm-1_per_GPa": 0.9, "kinetic_energy_and_motion": "Pt 40%, Sn 34%, Ba 25%"}, {"frequency_cm-1": 82, "symmetry": "A1", "allowed_in": "Raman and infrared", "gruneisen_parameter": 2.0, "slope_cm-1_per_GPa": 2.5, "kinetic_energy_and_motion": "Ba 69%, Pt 21%"}, {"frequency_cm-1": 92, "symmetry": "E", "allowed_in": "Raman and infrared", "gruneisen_parameter": 1.7, "slope_cm-1_per_GPa": 2.4, "kinetic_energy_and_motion": "Sn 52%, Ba 46%"}, {"frequency_cm-1": 107, "symmetry": "B1", "allowed_in": "Raman", "gruneisen_parameter": 1.6, "slope_cm-1_per_GPa": 2.5, "kinetic_energy_and_motion": "Sn 100%"}, {"frequency_cm-1": 121, "symmetry": "E", "allowed_in": "Raman and infrared", "gruneisen_parameter": 2.0, "slope_cm-1_per_GPa": 3.5, "kinetic_energy_and_motion": "Sn 90%"}, {"frequency_cm-1": 143, "symmetry": "A1", "allowed_in": "Raman and infrared", "gruneisen_parameter": 1.7, "slope_cm-1_per_GPa": 3.6, "kinetic_energy_and_motion": "Sn 51%, Pt 40%"}, {"frequency_cm-1": 164, "symmetry": "E", "allowed_in": "Raman and infrared", "gruneisen_parameter": 2.2, "slope_cm-1_per_GPa": 5.3, "kinetic_energy_and_motion": "Sn 72%, Pt 28%"}, {"frequency_cm-1": 167, "symmetry": "A1", "allowed_in": "Raman and infrared", "gruneisen_parameter": 2.2, "slope_cm-1_per_GPa": 5.4, "kinetic_energy_and_motion": "Sn 87%"}], "bulk_modulus_GPa": 68, "percent_change_of_axes_for_1_percent_of_volume": {"a": 0.35, "c": 0.31}}, "structure": {"cell": {"a": 4.937, "c": 11.144}, "sites": [["Ba", "2a", 0, 0, 0], ["Pt", "2a", 0, 0, 0.3474], ["Sn", "2a", 0, 0, 0.5851], ["Sn", "4b", 0, 0.5, 0.2486]], "relaxed_in": "r²SCAN", "starting_structure": "a calculated one from the Materials Project"}, "ground_state": {"method": "r²SCAN", "program": "dft", "energy_above_hull_meV_per_atom": 0, "magnetic_order": "none"}, "notes_on_the_results": {"notes": ["If it's really a metal, free electrons largely hide the infrared lines.", "A separate calculation of its harmonic spectrum, by frozen waves, found no imaginary mode at its own wavevectors."]}, "run_times": {"this_property": ["r²SCAN relaxation in a fixed cell, 5 runs (5 atoms, 600 k-points): from 22 s (2 steps) to 31 s (4 steps) on 4 vCPUs (AMD EPYC), summing to 2.1 min.", "r²SCAN DFPT Γ-point phonons with their ground state, 3 runs (5 atoms, 600 k-points): 3.7 to 5.1 min each on 16 vCPUs (AMD EPYC), summing to 14 min.", "Together these used 3.8 vCPU-hours."]}}